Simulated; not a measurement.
{"formula": "La2MnAlS6", "space_group": "P2_1/c", "property": "magnetic ordering temperature, exchange couplings and magnons", "method": {"name": "r²SCAN fit to collinear orders' energies, with a classical Monte Carlo", "program": "The DFT code and UppASD 6.0.2", "known_error": "On insulators in our tests, it came within a quarter of the measured ordering temperature for 8 of 17, and was mostly too high."}, "notes": ["These values belong to the calculated collinear order, which may well not be the real one, and another order would have others.", "The couplings are from the energies of collinear orders, with the relaxed crystal held. 15 runs were made, in cells of up to 40 atoms. The k-meshes have 24 to 48 points.", "The model leaves out anisotropy, which can hold a collinear order against a small gain.", "The Curie–Weiss temperature is much rougher than an ordering temperature, and can have the wrong sign where couplings compete.", "A coupling's neighbours are the number of such pairs that an atom of its first site has, on average.", "With the same couplings, quantum spins S would have mean-field and Curie–Weiss temperatures (S + 1)/S times as large as these classical ones.", "For Cr, Mn, Fe and Ni, r²SCAN's couplings are about 1.2 to 2.2 times too strong (judging by Alaei et al., arXiv:2504.15764). Classical spins order too low, which partly hides that in the temperature.", "The remaining notes are on the crystal's structure and ground state.", "r²SCAN can choose the wrong magnetic order, or give one to a crystal that really has none."], "caution": "Some of these results are doubtful; see the notes after them.", "structure": {"cell": {"a": 6.356, "b": 7.217, "c": 11.149, "beta": 124.33}, "sites": [["La", "4e", 0.2878, 0.1052, 0.7508], ["Mn", "2a", 0, 0, 0], ["Al", "2d", 0.5, 0, 0.5], ["S", "4e", 0.1478, 0.009, 0.2477], ["S", "4e", 0.2437, 0.6711, 0.0461], ["S", "4e", 0.3554, 0.1803, 0.0462]], "relaxed_in": "r²SCAN", "starting_structure": "a calculated one from the Alexandria database"}, "values": {"neel_temperature_K": null, "mean_field_temperature_K": null, "curie_weiss_temperature_K": -9.8, "model_keeps_the_order": false, "magnon_bandwidth_meV": null, "mean_spins_with_what_they_induce_μB": {"Mn": 4.0}, "chief_couplings": [{"pair": "Mn–Mn", "distance_Å": 6.36, "neighbours": 2, "spins": "parallel", "J_meV": -0.33}, {"pair": "Mn–Mn", "distance_Å": 6.64, "neighbours": 4, "spins": "half opposed", "J_meV": 0.45}, {"pair": "Mn–Mn", "distance_Å": 6.67, "neighbours": 4, "spins": "half opposed", "J_meV": 0.61}, {"pair": "Mn–Mn", "distance_Å": 7.22, "neighbours": 2, "spins": "opposed", "J_meV": -2.75}, {"pair": "Mn–Mn", "distance_Å": 9.21, "neighbours": 2, "spins": "opposed", "J_meV": -0.3}]}, "ground_state": {"method": "r²SCAN", "program": "dft", "energy_above_hull_meV_per_atom": 52, "magnetic_order": "antiferromagnetic"}, "notes_on_the_results": {"notes": ["They are fitted to E = −Σ J e·e over pairs of unit vectors, so a positive J favours parallel spins. There are 5 couplings, out to 9.2 Å, which take in those of longer bonds. The fit misses the energies by 0.21 meV per spin, where those energies span 8.8 meV per spin. So large a misfit could hide weak couplings that matter, so the results are rough.", "All of one atom's couplings add up to: Mn +5.45 meV. In such a sum each counts as positive where it favours this order. In the model, parallel spins lie 4.0 meV per spin above this order, with the structure held.", "Cooled in UppASD, the model ends in a spiral or canted state, 0.66 meV per spin below this order. That gain is 19.4% of the cooled state's energy. In that state the Mn–Mn pairs at 6.36 Å that are parallel in this order have a mean cosine of −1.00, and the Mn–Mn pairs at 6.67 Å that are opposed in this order have a mean cosine of 0.00.", "In a classical Monte Carlo (UppASD) the cooled state orders at 13 K, against 26 K in mean field. Since that state isn't the collinear order that was calculated, neither of its temperatures is given as a value. In one direction the order has next to no stiffness, so the Monte Carlo's figure depends much on the shape of the sample that was simulated, and isn't given as a value.", "The remaining notes are on the crystal's structure and ground state.", "Without a U, the gap in r²SCAN of a compound with moments on an open d shell can be several times too narrow."]}, "run_times": {"this_property": ["r²SCAN single point, 15 runs (spin-polarised): from 12 s (20 atoms, 48 k-points) to 32 s (40 atoms, 24 k-points) on 16 vCPUs (AMD EPYC), summing to 5.4 min.", "UppASD, classical Heisenberg Monte Carlo temperature scan with the model's ground state (4 spins and 28 couplings per cell, supercells of some thousands of spins): 42 s on 16 vCPUs (AMD EPYC).", "Together these used 98 vCPU-minutes."]}}